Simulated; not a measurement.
{"formula": "Y4RhIr3", "space_group": "P4/mmm", "property": "magnetic moments under pressure", "method": {"name": "r²SCAN, from cells of slightly less and more volume with the shape and atoms relaxed, at 0 K", "program": "dft", "known_error": "In our tests of r²SCAN on three strongly magnetic metals, the net moment's fall with pressure was within 12% of the measured one in two of them, but three times too small in YFe₂, and in 29 crystals whose d ln m/d ln V was 1 or more, another meta-GGA found no magnetic order in half, and typically differed by a factor of two in the rest."}, "notes": ["The values leave out spin–orbit coupling."], "caution": "Some of these results are doubtful; see the notes after them.", "values": {"log_moment_slope_with_log_volume": null, "hydrostatic_bulk_modulus_GPa": null}, "structure": {"cell": {"a": 4.859, "c": 6.758}, "sites": [["Y", "4i", 0, 0.5, 0.2503], ["Rh", "1a", 0, 0, 0], ["Ir", "1b", 0, 0, 0.5], ["Ir", "1c", 0.5, 0.5, 0], ["Ir", "1d", 0.5, 0.5, 0.5]], "relaxed_in": "r²SCAN", "starting_structure": "a calculated one from the Alexandria database"}, "ground_state": {"method": "r²SCAN", "program": "dft", "energy_above_hull_meV_per_atom": 2, "magnetic_order": "ferromagnetic", "kind_of_order_is_decided_in_this_method": false}, "notes_on_the_results": {"notes": ["Under pressure the cell's shape doesn't follow smoothly, so the numbers that follow may be far off, and don't count as results. With 2% less and more volume (steps of 0.02 in ln V), and the shape and atoms relaxed, in the same magnetic order, the pressure changes by +2.76 and −2.53 GPa, which is a bulk modulus of 132 GPa. Each 1% of volume changes a by 0.35% and c by 0.31%. The integral of the spin density's size, which is 0.10 μB per atom, changes by −10.78% when squeezed and by +12.50% when stretched, so d ln m/d ln V is 5.82. The net moment changes by +0.015 and −0.017 μB per formula unit.", "The remaining notes are on the crystal's structure and ground state.", "The magnetic order is undecided, since the lowest states are too close to rank with confidence. DFT often gives a metal weak moments that the real one lacks, so this one's may not be real."]}, "run_times": {"this_property": ["r²SCAN relaxation in a fixed cell, 7 runs (8 atoms, 500 k-points, spin-polarised, 2 steps): 16 to 20 s each on 16 vCPUs (AMD EPYC), summing to 2.1 min."]}}